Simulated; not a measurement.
{"property": "adsorption energy", "adsorbate": "HfBr4", "adsorbate_name": "hafnium tetrabromide", "adsorbate_formula": "Br4Hf", "surface": "Ru(0001), with a quarter layer of O in hcp hollows (2×2)", "series": ["Adsorption of compounds of Hf on Ru(0001), with a quarter layer of O in hcp hollows (2×2), changing the ligands", "Adsorption of the compounds MBr4 on Ru(0001), with a quarter layer of O in hcp hollows (2×2), changing the central atom M", "Adsorption of HfBr4 on metals with adsorbed O, changing the metal, with its usual cover of O", "Adsorption of HfBr4 on the metals, nitrides and oxides that meet in selective deposition, changing the surface", "Adsorption of HfBr4 on Ru(0001), changing how the surface is ended"], "definition": "The energy of the slab with one adsorbate, less those of the relaxed clean slab and the free adsorbate, so that a negative one means binding. It has no zero-point, thermal or spin–orbit term.", "method": "Plane-wave PAW DFT, with a dipole correction and Gaussian smearing of 0.2 eV, extrapolated to none. r²SCAN+rVV10 relaxed the slabs at a cutoff of 570 eV with a shifted 2×2 mesh, and their energies are single points with a shifted 3×3 mesh. rev-vdW-DF2 and vdW-DF2 each relaxed the lowest structure and its references again, with no search of its own (so a looser form may be lower in it) and with the slab scaled to its own lattice, at 510 eV (570 for vdW-DF2). The free adsorbate is in a box, at Γ with 0.01 eV of smearing. The DFT code's cutoffs are the middle of a smooth edge, and its single points have its search for lower electronic states. The slab's runs have no spin.", "slab": "The slab was cut from the bulk crystal, with 4 atomic layers. The lowest 2 are held at the bulk's places. Its cell has 64 Ru and 4 O, and one adsorbate on one side, which is 0.99 per nm².", "search": "The learned potential PET-MAD with D3 and another learned potential proposed poses from 208 starts and 48 further moves. DFT took a few steps in 10 trials, and went on to relax 4. The search was for the whole molecule, and didn't look for its reactions, whose products may lie much lower. Starts were put in contact, so a barrier may lie between the gas and a structure here.", "known_errors": "This sort of face wasn't checked against measurements. On others r²SCAN+rVV10 mostly bound small adsorbates too strongly, with mean errors of 23% for atoms, radicals and CO on bare metals, 31% for other molecules there and 41% on bare conducting compounds. Against the RPA on its own structures, on Cu, Ru, Mo and TiN, r²SCAN+rVV10 bound molecules more strongly by 0.42 eV on average (44%, in 38 cases), and atoms and radicals by 0.45 eV (12%, in 17). rev-vdW-DF2 did so by 21% and 13%. In 70 random cases, two searches that were at least as thorough as this one differed by over 0.05 eV in five (by up to 1.2 eV, or about 50%), and in a sixth only one of them found a minimum with the molecule whole. So a lower structure is missed in a few per cent or more. In 25 cases, 1.3 to 2 times the area moved the energy by 0.02 eV on average (1%), and 0.19 at most. On ten metallic faces two more held layers moved CO's and O's energies by 0.06 eV on average (2%), and by 0.13 at most.", "doubts": ["Some of these results are doubtful; see the notes after them."], "adsorption_energy_eV": {"r²SCAN+rVV10": -3.42, "rev-vdW-DF2": -2.99, "vdW-DF2": -1.66}, "agreement": "The 3 functionals agree on the sign. They span 1.76 eV, or 51% of r²SCAN+rVV10's value.", "in_r²SCAN+rVV10": {"geometry": {"about": "A bond here is a distance within 0.4 Å of the sum of two covalent radii, or 0.3 Å with H.", "binding": "Its Hf is bonded to 1 O and 2 Ru of the surface; 2 of its Br are each bonded to 3 Ru of the surface; 1 of its Br is bonded to 1 Ru of the surface. Within the slab 2 Ru–O bonds opened and 1 Ru–O bond formed.", "bonds_to_the_surface": {"adsorbate Hf (which had bonds to 4 Br) to surface O (which had bonds to 3 Ru)": {"ang": [1.92], "bond_index_ICOBI": [1.09]}, "adsorbate Hf (which had bonds to 4 Br) to surface Ru (which had 1 O among its neighbours)": {"ang": [3.08, 3.11], "bond_index_ICOBI": [0.19, 0.21]}, "adsorbate Br (which had bonds to 1 Hf) to surface Ru (which had 1 O among its neighbours)": {"ang": [2.6, 2.68, 2.71, 2.83, 3.03], "bond_index_ICOBI": [0.26, 0.22, 0.2, 0.14, 0.06]}, "adsorbate Br (which had bonds to 1 Hf) to surface Ru": {"ang": [2.63, 2.68], "bond_index_ICOBI": [0.29, 0.23]}}, "height_of_its_lowest_Br_over_the_outermost_O_ang": 0.94, "its_most_changed_bonds_free_and_adsorbed_ang": {"Br–Hf": [[2.446, 2.933], [2.446, 2.744], [2.446, 2.64], [2.446, 2.494]]}, "largest_move_in_the_slab_but_for_H_ang": {"O": 2.16}, "shortest_distance_to_its_periodic_images_ang": 6.58}, "parts_of_the_energy_eV": {"straining_the_slab": 1.78, "straining_the_adsorbate": 3.19, "joining_the_two_in_those_shapes": -8.39}, "rVV10's_term_within_the_whole_eV": -1.01, "bader_charges_e": {"net_on_the_adsorbate's_atoms": 0.23, "at_its_closest_bonds_before_and_after": {"surface O (which had bonds to 3 Ru)": [-0.93, -1.09], "adsorbate Hf (which had bonds to 4 Br)": [2.22, 2.21], "surface Ru": [-0.01, 0.08], "adsorbate Br (which had bonds to 1 Hf)": [-0.56, -0.42]}}, "dipole_of_the_free_adsorbate_debye": 0.0, "work_function_clean_and_covered_eV": [5.29, 5.34], "d_band_centre_of_the_clean_site_from_the_fermi_level_eV": {"Ru": -1.81}, "vibrations": {"about": "Harmonic and unscaled. The slab is fixed but for atoms bonded to the adsorbate (unless 6.5 or more times as heavy as their partner), so some modes are partly the slab's. The zero-point change is with all of it fixed. The adsorbed list has only modes with over 12% of their kinetic energy on the adsorbate, so it may lack the Hf–O and Hf–Ru stretching against the surface, in which mostly the slab's lighter atom moves. Modes against the surface are rough, and those under 100 cm⁻¹ aren't listed.", "free_per_cm": [277, 275, 275, 234], "adsorbed_per_cm": [243, 182, 173, 172, 145, 130, 121, 115, 100], "change_of_zero_point_energy_on_adsorption_eV": 0.02}, "other_relaxed_structures": [{"binding": "Its Hf is bonded to 1 O and 3 Ru of the surface; 1 of its Br is bonded to 1 Ru of the surface; 2 of its Br are each bonded to 2 Ru of the surface. Within the slab 1 Ru–O bond opened and 1 Ru–O bond formed.", "closest_bonds": ["adsorbate Hf (which had bonds to 4 Br) to surface Ru (which had 1 O among its neighbours), 2.74 Å", "adsorbate Hf (which had bonds to 4 Br) to surface O (which had bonds to 3 Ru), 1.97 Å"], "energy_from_the_same_zero_eV": -3.4}, {"binding": "Its Hf is bonded to 1 O and 1 Ru of the surface; 2 of its Br are each bonded to 1 Ru of the surface; 1 of its Br is bonded to 2 Ru of the surface.", "closest_bonds": ["adsorbate Hf (which had bonds to 4 Br) to surface Ru (which had 1 O among its neighbours), 2.73 Å", "adsorbate Hf (which had bonds to 4 Br) to surface O (which had bonds to 3 Ru), 1.99 Å"], "energy_from_the_same_zero_eV": -3.33}], "structure": {"about": "In Å, from the slab's nearest atom, with z along the outward normal.", "cell_ang": [[10.788, 0.0, 0.0], [-5.394, 9.343, 0.0], [0.0, 0.0, 28.0]], "adsorbate": ["Hf -0.55 1.66 0.77", "Br -2.22 3.84 0.60", "Br -3.21 0.43 0.53", "Br 1.61 3.16 0.91", "Br -0.69 1.25 3.23"], "nearest_atoms_of_the_slab": ["O 0.00 0.00 0.00", "Ru -2.22 1.14 -1.76", "Ru 1.84 3.45 -1.70", "Ru -0.85 3.55 -1.69", "Ru -3.49 3.50 -1.74", "Ru -3.51 -1.13 -1.66", "Ru 0.57 1.08 -1.75", "Ru -4.82 1.14 -1.69", "Ru -2.08 5.81 -1.70", "O -3.53 6.63 -0.56", "O -3.51 -2.80 -0.54", "O 4.54 1.95 -0.54", "Ru 3.16 1.10 -1.69", "Ru -0.77 -1.11 -1.73", "Ru 0.45 5.79 -1.69"]}}, "as_the_other_functionals_relaxed_it": {"rev-vdW-DF2": {"lattice_longer_by_percent": 0.5, "bond_from_its_Hf_to_O_ang": 1.93}, "vdW-DF2": {"lattice_longer_by_percent": 3.6, "binding": "Its Hf is bonded to 1 O and 2 Ru of the surface; 3 of its Br are each bonded to 1 Ru of the surface. Within the slab 2 Ru–O bonds opened and 1 Ru–O bond formed.", "bond_from_its_Hf_to_O_ang": 1.94}}, "orbital_levels_from_the_vacuum_eV": {"about": "An empty level within 1.2 eV of the vacuum is left out.", "r²SCAN+rVV10": {"free_adsorbate": {"highest_filled": -7.93, "lowest_empty": -2.91}}}, "notes_on_the_results": {"doubts": ["It counts as whole, but has 1 Br–Hf bond stretched by over 18%, and so has gone part of the way to a reaction."]}, "runs_below": "They are those on the slab with its adsorbate, and any that ran out of memory. The references' had like inputs, and are left out with their warnings. The first steps were stopped after six on purpose, which the DFT code can call a failure.", "run_times": ["relaxations with a learned potential, and not DFT (73 atoms): 22 s on one shared H100.", "search for poses with the learned potential PET-MAD-S 1.6.0 and D3 (73 atoms): 397 s on 16 vCPUs (Intel Xeon).", "r²SCAN+rVV10 first steps from several poses in the DFT code, 3 runs (73 atoms): 256 to 876 s each on 8 vCPUs (AMD EPYC, Intel Xeon).", "r²SCAN+rVV10 relaxation, 2 runs (73 atoms): 120 to 242 s each on 8 vCPUs (AMD EPYC).", "r²SCAN+rVV10 forces at displaced structures, for vibrations, in the DFT code (73 atoms): 5,590 s on 8 vCPUs (AMD EPYC).", "run in the DFT code that needed more memory: 543 s on 8 vCPUs (AMD EPYC).", "r²SCAN+rVV10 single point (73 atoms): 394 s on 16 vCPUs (AMD EPYC).", "r²SCAN+rVV10 single point, 2 runs (73 atoms): 460 to 472 s each on 8 vCPUs (AMD EPYC).", "rev-vdW-DF2 relaxation (73 atoms): 174 s on 8 vCPUs (AMD EPYC).", "rev-vdW-DF2 single point (73 atoms): 119 s on 8 vCPUs (AMD EPYC).", "vdW-DF2 relaxation (73 atoms): 303 s on 8 vCPUs (AMD EPYC).", "vdW-DF2 single point (73 atoms): 152 s on 8 vCPUs (AMD EPYC)."]}